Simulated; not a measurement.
{"formula": "HgGa2Te2S2", "space_group": "C2", "property": "Bader charges", "method": {"name": "r²SCAN+rVV10, with Bader's analysis of the density", "program": "our DFT code", "known_error": "In our tests on over 100 crystals, our DFT code's and VASP's mean charges of an element differed by 0.01 e in the median, and by about 0.3 e at most, in perchlorates, where our DFT code's match a calculation with all the electrons."}, "notes": ["A Bader charge is not an oxidation state: in a salt it's usually smaller, and in an alloy it also counts how the atoms share the space.", "Our own script averages the atoms' charges, and gives any maximum of the density on a bond between two like atoms of a non-metal or metalloid to those atoms.", "The values leave out spin–orbit coupling.", "The remaining notes are on the crystal's structure and ground state.", "Without spin–orbit coupling, a narrow gap in r²SCAN+rVV10 of a compound of Sb, Te, Hg or Tl can be too wide as well as too narrow."], "structure": {"cell": {"a": 8.17, "b": 10.771, "c": 5.843, "beta": 132.31}, "sites": [["Hg", "2a", 0, 0, 0], ["Ga", "2a", 0, 0.514, 0], ["Ga", "2b", 0, 0.7371, 0.5], ["Te", "4c", 0.2098, 0.359, 0.4662], ["S", "4c", 0.2147, 0.6367, 0.9699]], "relaxed_in": "r²SCAN+rVV10", "starting_structure": "a calculated one from the Open Quantum Materials Database"}, "values": {"mean_charges_e": {"Hg": 0.35, "Ga": 1.0, "Te": -0.33, "S": -0.85}, "mean_basin_volumes_Å3": {"Hg": 27.0, "Ga": 15.1, "Te": 37.5, "S": 28.9}}, "ground_state": {"method": "r²SCAN+rVV10", "program": "our DFT code", "energy_above_hull_meV_per_atom": 51, "magnetic_order": "none"}, "run_times": {"this_property": ["Our DFT code, r²SCAN+rVV10 single point with Bader charges (7 atoms, 200 k-points): 46 s on 4 vCPUs (Intel Xeon)."]}}